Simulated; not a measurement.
{"material": "amorphous Ta₅₈Bi₂₅Zn₉Ti₈ oxide", "nominal_atomic_percent": {"Bi": 8.13, "O": 67.48, "Ta": 18.86, "Ti": 2.6, "Zn": 2.93}, "how_its_cells_were_made": "The learned potential PET-MAD-S 1.6 cooled 6 melts of about 100 atoms (starting temperature 4100 to 4500 K) at 91 to 99 K/ps, with its pressure corrected to DFT's, to 45% of their starting temperature, and then to 300 K in a few ps. VASP, in r²SCAN+rVV10 without spin, then relaxed each glass's atoms and volume at 0 K. Springs kept the hot anions from pairing. So fast a quench leaves more disorder than a real glass has, and the composition may really crystallise or unmix.", "cell": "Number 1 of 6. One cell's values scatter about the glass's.", "atoms_in_the_cell": {"Bi": 8, "O": 66, "Ta": 18, "Ti": 3, "Zn": 3}, "structure": {"method": "A learned potential's quench, last relaxed in r²SCAN+rVV10 by our DFT code.", "cubic_cell_side_angstrom": 11.044, "positions_angstrom": {"Bi": [[5.41, 9.93, 9.54], [4.06, 6.47, 9.46], [9.84, 9.37, 2.62], [7.35, 6.0, 2.81], [5.46, 2.82, 10.17], [5.6, 7.41, 5.98], [2.97, 4.35, 5.94], [6.12, 9.27, 2.28]], "O": [[6.37, 1.18, 0.16], [3.59, 7.82, 5.25], [1.63, 2.55, 10.01], [3.49, 10.19, 10.66], [1.06, 5.68, 1.51], [10.52, 7.47, 1.71], [1.95, 8.38, 2.74], [3.22, 5.58, 7.75], [8.62, 2.9, 2.11], [9.58, 11.03, 8.02], [5.8, 5.31, 9.05], [3.52, 10.87, 7.23], [8.81, 0.35, 5.69], [6.27, 1.42, 2.9], [7.81, 3.75, 4.28], [4.96, 8.13, 8.53], [7.8, 4.23, 7.27], [9.94, 2.49, 8.26], [9.6, 4.91, 8.92], [5.82, 4.37, 1.53], [6.34, 10.79, 7.13], [3.47, 2.43, 6.68], [0.84, 10.49, 2.38], [1.86, 0.57, 0.71], [10.05, 5.83, 6.32], [10.49, 3.85, 0.18], [0.3, 4.34, 3.89], [5.49, 7.54, 3.69], [1.71, 9.79, 5.25], [6.56, 8.99, 0.13], [4.01, 1.3, 9.13], [7.92, 6.66, 10.5], [9.01, 1.45, 10.96], [0.86, 1.08, 6.41], [4.12, 8.33, 1.69], [5.16, 5.14, 5.79], [1.26, 7.79, 7.68], [4.44, 0.5, 5.07], [7.89, 8.01, 2.31], [10.59, 1.74, 3.3], [9.71, 8.75, 6.93], [9.41, 5.27, 2.9], [9.39, 9.64, 0.51], [3.78, 10.74, 2.48], [1.56, 3.02, 1.76], [8.16, 10.87, 2.32], [1.16, 5.7, 10.08], [7.65, 3.76, 10.14], [3.3, 4.51, 0.25], [1.12, 10.72, 9.01], [3.54, 5.6, 2.93], [10.04, 7.48, 4.29], [2.3, 1.33, 3.95], [10.24, 7.87, 9.86], [7.58, 8.81, 5.64], [6.2, 2.12, 8.34], [6.03, 2.38, 5.87], [7.86, 6.85, 7.63], [1.62, 8.44, 0.13], [4.2, 3.21, 3.8], [7.49, 6.2, 5.07], [0.89, 4.26, 7.27], [4.06, 2.14, 1.51], [9.81, 2.97, 5.71], [1.57, 6.59, 4.4], [7.83, 9.38, 8.88]], "Ta": [[4.47, 1.36, 3.3], [4.99, 1.28, 7.15], [2.49, 0.28, 5.71], [2.51, 9.74, 1.41], [2.34, 0.67, 9.9], [10.11, 1.26, 6.75], [7.7, 1.38, 1.5], [6.75, 4.07, 5.77], [9.35, 3.0, 10.05], [0.18, 6.15, 3.16], [1.41, 4.02, 0.15], [9.67, 3.4, 3.69], [3.44, 7.39, 3.37], [4.12, 4.01, 1.96], [7.69, 5.56, 8.95], [8.44, 8.54, 10.45], [9.01, 7.32, 5.87], [8.12, 10.1, 6.99]], "Ti": [[1.14, 1.31, 2.52], [10.18, 4.27, 7.21], [0.44, 7.15, 0.1]], "Zn": [[1.71, 7.96, 5.89], [0.14, 9.11, 8.47], [1.27, 5.98, 8.15]]}}, "density": {"method": "The volume that VASP's r²SCAN+rVV10 gave after the learned potential's quench.", "known_error": "It was 4% from the measured density (root mean square) in 45 oxide glasses and dense films.", "g_per_cm3": 7.8}, "thermal_conductivity": {"method": "Calculated by the harmonic theory of Allen and Feldman, in r²SCAN+rVV10 without spin, by our plane-wave PAW DFT code. That relaxed the cell's atoms again at its volume, to 0.003 eV/Å, and found its force constants by perturbation theory, at 500 eV and Γ. They were interpolated to 4×4×4 wavevectors, with the long-ranged forces of the Born charges. A mode's diffusivity sums its couplings to the others by the heat flux, and we gave that sum's delta function a Gaussian's standard deviation of 1 meV, which is four spacings of the lower half of the modes. The modes have Bose–Einstein statistics, and the structure is frozen at every temperature. Anharmonicity, the long free paths of sound waves, any electrons' heat and a film's interfaces are left out.", "known_error": "It usually reads low, and it failed its check on films. For about 55 bulk oxide glasses at room temperature, it gave a median 0.8 of the measured value, and 0.65 to 1.1 for eight in ten. About a quarter of those were measured as diffusivities, which we multiplied by our own heat capacities. For 19 oxide and nitride films the median was 0.8 too, but that range was 0.5 to 1.6, and it predicted the changes between one laboratory's films no better than assuming none. In–Zn and In–Ga–Zn oxides read 0.45 to 0.75, and no oxide of Hf or Zr could be checked. Other temperatures are nearly unchecked, and the cold values can be much lower still, as Si₃N₄'s was at 100 K.", "at_300_k_w_per_m_k": 0.622, "along_x_y_and_z_at_300_k_w_per_m_k": [0.644, 0.648, 0.572], "by_temperature_w_per_m_k": {"100 K": 0.323, "150 K": 0.433, "200 K": 0.515, "250 K": 0.576, "300 K": 0.622, "400 K": 0.68, "500 K": 0.713, "600 K": 0.734}}, "dielectric_response": {"method": "Perturbation theory in r²SCAN+rVV10 by our DFT code, on a shifted 2×2×2 mesh, with the ions' part from the harmonic modes at Γ. One soft mode can dominate that part in a cell.", "known_error": "These weren't themselves checked against measurements. In 356 oxide cells both constants were a median 2% above those of a method in VASP, whose static constant erred by about 25% against measured oxides. That one was 1.6 to 1.8 times too high for five of nine films with much La or Zr, and only 0.4 to 0.6 of the four highest measured constants, those of Nb₂O₅, SrTa₂O₆, LaLuO₃ and a bismuth borate.", "electronic_dielectric_constant": 4.7, "static_dielectric_constant": 20.6, "mean_born_charges_e": {"Bi": 4.37, "O": -2.5, "Ta": 6.03, "Ti": 4.85, "Zn": 2.35}}, "run_times": ["r²SCAN+rVV10 relaxation, perturbation theory with a field and Allen–Feldman sums in our DFT code (98 atoms): 767 s on 16 vCPUs (AMD EPYC)."]}